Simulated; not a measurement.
{"formula": "Rb5LaMo4O16", "space_group": "P2/m", "property": "spin–orbit splittings at the band edges", "method": {"name": "r²SCAN with spin–orbit coupling", "program": "dft", "known_error": "In our tests on 11 semiconductors with no atom heavier than tellurium, r²SCAN's split-off energies were typically 5% under the measured ones (in Carrier and Wei, arXiv:cond-mat/0403409), while its gaps are usually too narrow, and its spin splittings have had only one test against measurement (Sakano et al., arXiv:1205.3005)."}, "notes": ["The bands, and so the gap, were made self-consistent with spin–orbit coupling, with no atom moved.", "The crystal has an inversion, which with time reversal keeps every level twofold, so no band's spins are split.", "Coordinates of k are in the reciprocal axes of the conventional cell.", "The remaining notes are on the crystal's structure and ground state.", "In a wide-gap oxide of Ti, V, Nb, Ta, Mo or W, the gap in r²SCAN is typically 0 to 15% below the measured edge of absorption, by our tests."], "values": {"r²SCAN_gap_without_the_coupling_eV": 4.34, "r²SCAN_gap_with_the_coupling_eV": 4.34, "valence_top_at": "zone-boundary point k = (0.5, 0, −0.5)", "conduction_bottom_at": "Γ", "valence_spin_splitting_meV": 0, "valence_spin_splitting_coefficient_α_eV_Å": 0, "conduction_spin_splitting_meV": 0, "conduction_spin_splitting_coefficient_α_eV_Å": 0}, "structure": {"cell": {"a": 8.11, "b": 6.185, "c": 9.95, "beta": 107.6}, "sites": [["Rb", "1a", 0, 0, 0], ["Rb", "2m", 0.4147, 0, 0.8104], ["Rb", "2n", 0.1391, 0.5, 0.7084], ["La", "1h", 0.5, 0.5, 0.5], ["Mo", "2m", 0.1951, 0, 0.4063], ["Mo", "2n", 0.292, 0.5, 0.0983], ["O", "2m", 0.0308, 0, 0.6641], ["O", "2m", 0.2837, 0, 0.2683], ["O", "2n", 0.1108, 0.5, 0.159], ["O", "2n", 0.4827, 0.5, 0.253], ["O", "4o", 0.275, 0.2399, 0.5078], ["O", "4o", 0.2912, 0.2715, 0.9932]], "relaxed_in": "r²SCAN", "starting_structure": "a guess, made by putting other elements into another crystal's structure, and relaxing or resizing it with learned potentials"}, "ground_state": {"method": "r²SCAN", "program": "dft", "energy_above_hull_meV_per_atom": 0, "magnetic_order": "none"}, "notes_on_the_results": {"notes": ["Without the coupling, neither edge is a threefold level that lies clear of the other bands, so no split-off energy is given."]}, "run_times": {"this_property": ["r²SCAN+SOC single point with band energies (26 atoms, 24 k-points, with a search for the band edges over many further k-points): 31 s on 16 vCPUs (Intel Xeon)."]}}